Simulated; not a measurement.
{"formula": "MgRhCu2", "space_group": "I-4m2", "property": "optical response and colour of a metal", "method": {"name": "r²SCAN", "program": "dft", "known_error": "In our tests on 21 metals, its reflectance near 633 nm missed the measured one by 4 percentage points in the median, but by 19 to 28 in copper, TiN and AuAl₂, and in an earlier test by 38 in VN."}, "notes": ["The spectrum is that of independent particles, without local fields or spin–orbit coupling. The free electrons' damping isn't calculated, but taken as 0.1 eV. The transitions between bands are smeared by 0.1 eV, and their lifetimes, which would smooth peaks and dips, are left out.", "A reflectance is a flat surface's at normal incidence, and the colour is that of its mirror reflection in daylight. They and ε are means over polarisations. The film is free-standing and has that mean ε, and the sunlight is AM1.5G. The sphere is far smaller than the wavelength, and a value for a range is a mean over photon energy.", "r²SCAN puts the filled d bands of Cu too high, so any transitions from them begin too low, in a true metal by some tenths of an eV.", "The lowest plasmon is taken as the first energy at which ε₁ rises through zero with an ε₂ under 2, or under 5 if that zero is sharp. The strongest peak of energy loss can lie far higher. Over 8 eV ε₁ often grazes zero, so the plasmon can be many eV wide, and another zero could have counted. Its energy hasn't been tested against measurement."], "structure": {"cell": {"a": 3.843, "c": 7.198}, "sites": [["Mg", "2a", 0, 0, 0], ["Rh", "2c", 0, 0.5, 0.25], ["Cu", "2b", 0, 0, 0.5], ["Cu", "2d", 0, 0.5, 0.75]], "relaxed_in": "r²SCAN", "starting_structure": "a calculated one from the Alexandria database"}, "values": {"unscreened_plasma_energy_of_free_electrons_eV": 5.37, "least_unscreened_plasma_energy_over_polarisations_eV": 5.15, "polarisation_of_plasmon_and_onset": "along c", "lowest_plasmon_eV": 10.15, "interband_onset_eV": null, "reflectance_percent": {"450 nm": 55, "550 nm": 53, "633 nm": 57, "650 nm": 58}, "permittivity_at_633_nm": {"ε1": -4.1, "ε2": 19}, "interband_ε2": {"0.5 eV": 38, "0.75 eV": 24, "1 eV": 23, "1.25 eV": 20, "1.5 eV": 21, "2 eV": 18, "3 eV": 12, "5 eV": 6.0}, "plasmonic_quality_−ε1/ε2_at_633_nm": 0.22, "colour_CIELAB": {"L*": 79, "a*": 2, "b*": -1, "C*": 2}, "sunlight_absorbed_by_an_opaque_piece_percent": 40, "daylight_through_a_10_nm_film_percent": 25, "width_of_hyperbolic_range_eV": 0.0, "absorption_of_a_small_sphere_in_water_um2_per_um3": {"400 to 700 nm": 17, "700 to 1350 nm": 6.0}, "mean_interband_ε2_from_800_to_2500_nm": 23}, "ground_state": {"method": "r²SCAN", "program": "dft", "energy_above_hull_meV_per_atom": 84, "magnetic_order": "none"}, "notes_on_the_results": {"notes": ["The free electrons' plasma energy is 5.37 eV (5.1 across c and 5.8 along c). The plasmon is given for light polarised along c, where the crystal conducts best. With the transitions between bands, the lowest plasmon lies at 10.15 eV, where that polarisation's ε₁ rises through zero and ε₂, with the free electrons' part, is 1.7.", "Up to 8 eV, the mean ε₂ of the transitions between bands has a local peak of 8.6 at 4.6 eV. For light polarised along c, the ε₂ of the transitions between bands is already over 1 at 0.3 eV, the lowest energy that is looked at, so no onset is given. A clear window, in which it stays under 1 just above the plasmon, is looked for only where the plasmon lies under 5 eV.", "At 633 nm, depending on the polarisation, it reflects 58% across c and 56% along c, a contrast of 3 points by the unrounded values.", "Between 0.5 and 5 eV, a small sphere of it in water absorbs with its most prominent peak at 4.16 eV, where its cross-section for each volume is 62 μm² per μm³ and ε is −1.6 + 6.5i. By 5 eV that cross-section has risen further, to 85. The sphere's plasmon needs ε₁ near −3.5 and a small ε₂.", "From 1.24 eV to 1.73 eV, ε₁ is negative for one polarisation and positive for another, and that is the widest of several such stretches. But to count as hyperbolic it has to be larger in size than ε₂ in both, and no such range is 0.05 eV wide. Within that stretch it comes nearest at 1.44 eV, where ε is 4.1 + 22i across c and −13 + 20i along c."]}, "run_times": {"this_property": ["r²SCAN single point with independent-particle optics (4 atoms, 1,024 k-points, 57 bands, k·p interpolation between the k-points): 68 s on 4 vCPUs (Intel Xeon)."]}}